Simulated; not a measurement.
{"formula": "Sr2MgP2", "space_group": "Cmc2_1", "property": "lattice thermal conductivity", "of": {"temperature_K": 300}, "method": {"name": "the phonons' Boltzmann equation with three-phonon, four-phonon and isotope scattering, and wave-like tunnelling between branches, on forces from r²SCAN+rVV10", "program": "The DFT code, phono3py 4.13 and FourPhonon 1.3, with our own scripts for the force constants", "known_error": "In our test of r²SCAN near 300 K on 44 crystals that are bonded in three dimensions, it lay typically 13% above single crystals' measured values and 50% above polycrystals', and one in ten was off by a factor of 2."}, "notes": ["Sr and Mg are ordered here on sites with like surroundings, over which a real sample may mix them at random. The conductivity is the ordered model's. Scattering by disorder is left out, so the disordered alloy's may be several times lower, above all where it mixes unlike masses.", "The conductivity is a mean over directions, for the perfect lattice as it is at 0 K, whether or not that survives to this temperature.", "The force constants were fitted to the forces in 142 randomly displaced supercells, with Born charges found by perturbation theory with r²SCAN.", "The strongest bonds set the cubic forces' share, which says little of a loosely held atom.", "The carriers' medians are weighted by the heat that each mode carries, and that of the free path needn't be the product of the other two. These medians follow whichever modes still carry the heat, so more scattering can raise them.", "Branches are counted from the lowest at each wavevector.", "The phonons' mesh has 810 wavevectors, and a listed mode's share of the heat is that of all its equivalent wavevectors together. The modes nearest Γ also stand for the longer waves that the mesh misses, so their shares, and those of the lowest frequencies, depend on the mesh.", "Tunnelling between branches is in the conductivity, and is left out of the shares of the heat and of the medians.", "An element's sites are numbered in the order in which the structure lists them.", "Wavevectors q are in the reciprocal axes of the conventional cell. After ≡ comes the shortest equivalent one.", "The remaining notes are on the crystal's structure and ground state.", "The gap in r²SCAN+rVV10 is typically 20 to 30% too narrow, by our tests."], "values": {"conductivity_W_per_m_K": 3.6, "conductivity_by_axis_W_per_m_K": {"a": 4.8, "b": 2.7, "c": 3.4}, "isotopically_pure_conductivity_W_per_m_K": 3.7, "conductivity_in_100_nm_grains_W_per_m_K": 2.3, "conductivity_by_axis_within_one_100_nm_grain_W_per_m_K": {"a": 3.2, "b": 1.5, "c": 2.2}, "frequency_below_which_heat_is_carried_in_100_nm_grains_cm-1": {"50%": 61, "90%": 200}, "percent_of_heat_by_the_lowest_three_branches_in_100_nm_grains": 69, "lattice_thermal_diffusivity_mm2_per_s": 2.5, "isochoric_heat_capacity_MJ_per_m3_K": 1.44, "heat_carriers": {"median_free_path_nm": 49, "median_speed_km_per_s": 2.7, "median_lifetime_ps": 17, "percent_of_heat_capacity_that_carries_half_the_heat": 0.73}, "frequency_below_which_heat_is_carried_cm-1": {"50%": 49, "90%": 127}, "percent_of_heat_by_frequency_cm-1": {"0 to 25": 15, "25 to 50": 36, "50 to 75": 26, "75 to 100": 8, "100 to 125": 5, "125 to 150": 1, "150 to 175": 0, "175 to 200": 2, "200 to 225": 2, "over 225": 4}, "percent_of_heat_by_branch": {"1": 25, "2": 24, "3": 31, "4": 2, "5": 2, "6": 1, "7 to 30": 15}, "modes_that_carry_the_most_heat": [{"branch": 3, "at": "q = (1/15, 0, 0)", "equivalent_wavevectors": 2, "frequency_cm-1": 29, "speed_km_per_s": 5.5, "lifetime_ps": 68, "percent_of_heat": 3.7}, {"branch": 3, "at": "q = (0, 0, 1/9)", "equivalent_wavevectors": 2, "frequency_cm-1": 23, "speed_km_per_s": 4.4, "lifetime_ps": 94, "percent_of_heat": 3.1}, {"branch": 3, "at": "q = (0, 1/3, 1/9)", "equivalent_wavevectors": 4, "frequency_cm-1": 42, "speed_km_per_s": 4.8, "lifetime_ps": 33, "percent_of_heat": 2.9}, {"branch": 3, "at": "q = (1/15, 1/3, 1/9)", "equivalent_wavevectors": 8, "frequency_cm-1": 51, "speed_km_per_s": 4.8, "lifetime_ps": 18, "percent_of_heat": 2.8}, {"branch": 3, "at": "q = (1/15, 0, 1/9)", "equivalent_wavevectors": 4, "frequency_cm-1": 39, "speed_km_per_s": 5.3, "lifetime_ps": 30, "percent_of_heat": 2.7}, {"branch": 1, "at": "q = (1/15, 0, 1/9)", "equivalent_wavevectors": 4, "frequency_cm-1": 21, "speed_km_per_s": 2.7, "lifetime_ps": 100, "percent_of_heat": 2.4}, {"branch": 2, "at": "q = (1/15, 1/3, 1/9)", "equivalent_wavevectors": 8, "frequency_cm-1": 31, "speed_km_per_s": 3.0, "lifetime_ps": 38, "percent_of_heat": 2.3}, {"branch": 3, "at": "q = (0, 1/3, 0)", "equivalent_wavevectors": 2, "frequency_cm-1": 33, "speed_km_per_s": 4.8, "lifetime_ps": 31, "percent_of_heat": 1.9}], "heat_capacity_weighted_anharmonic_linewidth_percent_of_frequency": 1.5, "cubic_forces_at_classical_thermal_displacements_percent_of_harmonic": 16, "four_phonon_percent_of_heat_carrying_phonons_scattering": 4, "tunnelling_percent_of_conductivity": 4}, "structure": {"cell": {"a": 4.321, "b": 16.373, "c": 7.532}, "sites": [["Sr", "4a", 0, 0.0386, 0], ["Sr", "4a", 0, 0.2038, 0.3342], ["Mg", "4a", 0, 0.4052, 0.1474], ["P", "4a", 0, 0.1706, 0.7289], ["P", "4a", 0, 0.4415, 0.7992]], "relaxed_in": "r²SCAN+rVV10", "starting_structure": "a calculated one, made by putting other elements into a structure from the Materials Project or the Crystallography Open Database and relaxing it with the learned potential PET-OMat"}, "ground_state": {"method": "r²SCAN+rVV10", "program": "dft", "energy_above_hull_meV_per_atom": 0, "magnetic_order": "none"}, "notes_on_the_results": {"notes": ["The conductivity would be 4% higher without four-phonon scattering, and unchanged in the relaxation-time approximation.", "Our own correction for the longest sound waves, which phono3py's mesh samples poorly, gives 13% of the conductivity.", "The grains' walls are taken to scatter every phonon. The conductivity in grains includes 0.14 W/(m K) of tunnelling, which was calculated again with the walls' scattering added to the modes' widths. The values by axis within one grain include tunnelling.", "Tunnelling isn't calculated again for the mean values without four-phonon scattering and with one isotope of each element, but is held at 0.14 W/(m K).", "By the fitted force constants, the lowest optical mode at Γ is 87 cm⁻¹, moving the atoms mostly along a, with 96% of its kinetic energy on Sr (95% on Sr2); and the lowest mode of the waves that double the cell, at q = (1, 0, 1/2) ≡ (0, 1, 1/2), is 49 cm⁻¹, with 76% of its kinetic energy on Sr (50% on Sr2 and 26% on Sr1) and 17% on P (13% on P1). A mode can be low because its atoms are heavy, so these shares needn't show which atom is held most loosely.", "A separate calculation of its harmonic spectrum, by frozen waves, found no imaginary mode at its own wavevectors."]}, "run_times": {"this_property": ["Drawing of randomly displaced supercells: 2 s on 4 vCPUs (AMD EPYC).", "r²SCAN+rVV10 single point, 142 runs: from 6 s (30 atoms, 2×2×2 k-mesh) to 22 s (50 atoms, 18 k-points) on 16 vCPUs (AMD EPYC), summing to 26 min.", "r²SCAN+rVV10 single point, 4 runs (40 atoms, 4 k-points): 21 to 22 s each on 4 vCPUs (AMD EPYC), summing to 85 s.", "r²SCAN DFPT permittivity and Born charges with their ground state (10 atoms, 60 k-points, 300-point k-mesh for the density and further k-points of its own for the field's response): 60 s on 16 vCPUs (AMD EPYC).", "phono3py and FourPhonon, phonon Boltzmann transport with three-phonon scattering and randomly sampled four-phonon processes, after a fit of force constants to given forces (10 atoms, 810 three-phonon q-points): 2.8 min on 16 vCPUs (AMD EPYC).", "Together these used 7.9 vCPU-hours."]}}